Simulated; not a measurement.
{"formula": "Sr2ZnReO6", "space_group": "P2_1/c", "property": "magnetic ordering temperature, exchange couplings and magnons", "method": {"name": "r²SCAN fit to collinear orders' energies, with a classical Monte Carlo", "program": "The DFT code and UppASD 6.0.2", "known_error": "On insulators in our tests, it came within a quarter of the measured ordering temperature for 8 of 17, and was mostly too high."}, "notes": ["These values belong to the calculated collinear order, which may well not be the real one, and another order would have others.", "The couplings are from the energies of collinear orders, with the relaxed crystal held. 17 runs were made, in cells of up to 40 atoms. The k-meshes have 75 to 150 points.", "The Curie–Weiss temperature is much rougher than an ordering temperature, and can have the wrong sign where couplings compete.", "A coupling's neighbours are the number of such pairs that an atom of its first site has, on average.", "With the same couplings, quantum spins S would have mean-field and Curie–Weiss temperatures (S + 1)/S times as large as these classical ones.", "The values leave out spin–orbit coupling.", "The remaining notes are on the crystal's structure and ground state.", "The magnetic orders were compared without spin–orbit coupling, which is strong on Re, and can change which is lowest.", "r²SCAN can choose the wrong magnetic order, or give one to a crystal that really has none."], "caution": "Some of these results are doubtful; see the notes after them.", "values": {"curie_temperature_K": 56, "mean_field_temperature_K": 73, "curie_weiss_temperature_K": 73, "model_keeps_the_order": true, "magnon_bandwidth_meV": 73, "spin_wave_stiffness_meV_Å2": 183, "exchange_stiffness_pJ_per_m": 0.59, "mean_spins_with_what_they_induce_μB": {"Re": 1.0}, "chief_couplings": [{"pair": "Re–Re", "distance_Å": 5.59, "neighbours": 4, "J_meV": 2.56}, {"pair": "Re–Re", "distance_Å": 5.59, "neighbours": 2, "J_meV": 0.88}, {"pair": "Re–Re", "distance_Å": 5.59, "neighbours": 2, "J_meV": -0.55}, {"pair": "Re–Re", "distance_Å": 5.62, "neighbours": 4, "J_meV": 2.02}]}, "structure": {"cell": {"a": 5.585, "b": 5.575, "c": 9.768, "beta": 125.26}, "sites": [["Sr", "4e", 0.2501, 0.019, 0.7513], ["Zn", "2a", 0, 0, 0], ["Re", "2d", 0.5, 0, 0.5], ["O", "4e", 0.2163, 0.2078, 0.4784], ["O", "4e", 0.2597, 0.7285, 0.4735], ["O", "4e", 0.3065, 0.0063, 0.2593]], "relaxed_in": "r²SCAN", "starting_structure": "a calculated one from the Materials Project"}, "ground_state": {"method": "r²SCAN", "program": "dft", "energy_above_hull_meV_per_atom": 17, "magnetic_order": "ferromagnetic"}, "notes_on_the_results": {"notes": ["They are fitted to E = −Σ J e·e over pairs of unit vectors, so a positive J favours parallel spins. There are 6 couplings, out to 8.0 Å, which take in those of longer bonds. Of the couplings, 2 are too small to tell from none, and taken as none. The fit has no separate term for one bond within that reach, at 7.89 Å, so its coupling is either missing or taken in by others. The fit misses the energies by 0.50 meV per spin, where those energies span 19 meV per spin. So large a misfit could hide weak couplings that matter, so the results are rough. In this method it is a metal, whose couplings can reach much further than these cells show, so the fit is rougher than an insulator's.", "All of one atom's couplings add up to: Re +19.0 meV.", "In the model this order is stable against every small turn, so no spiral, canting or other order lies lower.", "Moments this small change their size as they turn, which the model leaves out, so the temperatures may be wrong by a factor of two or more.", "The magnons are from linear spin-wave theory without anisotropy. Their stiffness is the geometric mean of three principal values that run from 110 to 290 meV Å². The higher magnons would be broadened by the electrons' spin flips. The model holds these small moments at a fixed size, so its magnons may be far off.", "The remaining notes are on the crystal's structure and ground state.", "Without a U, the gap in r²SCAN of a compound with moments on an open d shell can be several times too narrow."]}, "run_times": {"this_property": ["r²SCAN single point, 17 runs (spin-polarised): from 19 s (20 atoms, 150 k-points) to 56 s (40 atoms, 90 k-points) on 16 vCPUs (AMD EPYC), summing to 10 min.", "UppASD, classical Heisenberg Monte Carlo temperature scan with the model's ground state and spin waves (2 spins and 12 couplings per cell, supercells of some thousands of spins): 24 s on 16 vCPUs (AMD EPYC).", "Together these used 2.9 vCPU-hours."]}}